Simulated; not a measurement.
{"formula": "Y4Al3Si", "space_group": "Imm2", "property": "relaxed structure and formation energy", "method": {"name": "r²SCAN", "program": "dft", "known_error": "On alloys and other crystals with few anions or none in our tests, it missed measured formation enthalpies by 0.05 eV per atom and volumes by 1.5% on average. Its competing phases and elements may have used any of our builds. Put on one zero, their energies agreed within 0.13 meV per atom in nine of ten, but about one magnetic run in fifty ended in another state."}, "notes": ["A learned potential took the relaxation's first steps, and DFT finished it. No distortion of lower symmetry was looked for, except any that an order of spins or orbitals brings, so the crystal may be unstable against one.", "The hull is built from a list of measured and predicted phases of these elements, in the same method. Most of those were relaxed by a learned potential and then loosely by DFT, which in a few left the potential's cell as it was.", "In our tests the cohesive energies of 22 transition metals missed by 0.4 eV per atom on average, and a compound carries its elements' errors in proportion.", "The states at the Fermi level are averaged over about 0.1 eV.", "A label such as Y1 counts that element's sites, in the structure's order.", "The formation energy is relative to hcp Y (ferromagnetic in r²SCAN, unlike the real metal; the moments lower that metal by about 40 meV per Y atom), fcc Al and diamond Si.", "Our list of phases has no other structure of this formula, so none was compared."], "caution": "Some of these results are doubtful; see the notes after them.", "values": {"formation_energy_eV_per_atom": -0.601, "energy_above_hull_meV_per_atom": 5, "cohesive_energy_eV_per_atom": 4.59, "band_gap_eV": 0.0, "states_at_fermi_level_per_eV_per_atom": 0.49, "unenhanced_sommerfeld_coefficient_mJ_per_K2_per_mol_of_atoms": 1.16, "density_g_per_cm3": 3.99, "volume_Å3_per_atom": 24.18, "magnetic_order": "antiferromagnetic", "kind_of_order_is_decided_in_this_method": false, "net_moment_μB_per_formula_unit": 0.0, "dimensions_of_bonding": 3, "is_polar": true, "nearest_neighbours_Å": {"Al–Si": 2.53, "Al–Al": 2.68, "Y–Si": 3.03, "Y–Al": 3.05}, "neighbours": {"Y1": "7 Al (4 at 3.09, 1 at 3.13 and 2 at 3.21 Å) and 4 Y at 3.77 Å", "Y2": "5 Al (4 at 3.05 and 1 at 3.30 Å), 2 Si at 3.21 Å and 6 Y (2 at 3.67 and 4 at 3.77 Å)", "Y3": "1 Si at 3.03 Å, 6 Al (4 at 3.09 and 2 at 3.20 Å) and 4 Y at 3.74 Å", "Y4": "4 Si at 3.04 Å, 3 Al (2 at 3.17 and 1 at 3.24 Å) and 6 Y (2 at 3.67 and 4 at 3.74 Å)", "Al1 and Al3": "2 Al at 2.68 Å (108° apart) and 7 Y at 3.09 to 3.30 Å", "Al2": "2 Si at 2.53 Å (103° apart) and 7 Y (4 at 3.05, 1 at 3.13 and 2 at 3.17 Å)", "Si": "2 Al at 2.53 Å (103° apart) and 7 Y (1 at 3.03, 4 at 3.04 and 2 at 3.21 Å)"}, "shortest_distances_of_other_pairs_Å": {"Si–Si": 3.98}, "lowest_mixture_of_other_formulas": [{"formula": "YAl", "space_group": "Pbcm", "share_of_atoms": 0.417, "formation_energy_eV_per_atom": -0.479, "structure_is_by_analogy": true}, {"formula": "Y5Si3", "space_group": "P6_3/mcm", "share_of_atoms": 0.333, "formation_energy_eV_per_atom": -0.784, "structure_is_from": "the Materials Project"}, {"formula": "YAl2", "space_group": "Fd-3m", "share_of_atoms": 0.25, "formation_energy_eV_per_atom": -0.581, "structure_is_from": "the Materials Project"}], "energy_above_that_mixture_meV_per_atom": 5}, "structure": {"cell": {"a": 3.975, "b": 4.348, "c": 22.386}, "sites": [["Y", "2a", 0, 0, 0], ["Y", "2a", 0, 0, 0.3951], ["Y", "2b", 0, 0.5, 0.1544], ["Y", "2b", 0, 0.5, 0.757], ["Al", "2a", 0, 0, 0.5423], ["Al", "2a", 0, 0, 0.86], ["Al", "2b", 0, 0.5, 0.6124], ["Si", "2b", 0, 0.5, 0.2899]], "relaxed_in": "r²SCAN", "before_relaxation": {"source": "a calculated one, made by putting other elements into a structure from the Materials Project or the Crystallography Open Database and relaxing it with the learned potential PET-OMat", "space_group": "Imm2", "cell": {"a": 3.948, "b": 4.376, "c": 22.388}, "sites": [["Y", "2a", 0, 0, 0], ["Y", "2a", 0, 0, 0.3941], ["Y", "2b", 0, 0.5, 0.1534], ["Y", "2b", 0, 0.5, 0.757], ["Al", "2a", 0, 0, 0.5413], ["Al", "2a", 0, 0, 0.8601], ["Al", "2b", 0, 0.5, 0.6126], ["Si", "2b", 0, 0.5, 0.2884]]}}, "notes_on_the_results": {"notes": ["The magnetic order is undecided, since the lowest states are too close to rank with confidence. Only some starts reach its moments, and DFT often gives such a metal moments that the real one lacks, so this one's may not be real."]}, "run_times": {"relaxation_and_ground_state": ["The learned potential PET-MAD, first guess at the structure, which DFT may not use (8 atoms): 13 s on 4 vCPUs (AMD EPYC).", "r²SCAN single point, 18 runs: from 8 s (8 atoms, 160 k-points, light settings) to 5.5 min (16 atoms, 100 k-points, spin-polarised, light settings) on 4 vCPUs, summing to 14 min.", "r²SCAN single point (16 atoms, 280 k-points, spin-polarised): 25 s on 16 vCPUs (Intel Xeon).", "r²SCAN relaxation, 2 runs (8 atoms, 200 k-points, 5 steps): 47 s and 90 s (spin-polarised) on 4 vCPUs.", "r²SCAN relaxation (16 atoms, 100 k-points, spin-polarised, 4 steps): 25 s on 16 vCPUs (AMD EPYC).", "r²SCAN relaxation (8 atoms, 200 k-points, spin-polarised, 4 steps): 4 s on one H100 GPU.", "r²SCAN single point with band energies (16 atoms, 280 k-points, bands at 134 k-points, spin-polarised): 60 s on 16 vCPUs (Intel Xeon).", "Together these used 95 vCPU-minutes and 4 s of an H100."]}}